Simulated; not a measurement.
{"formula": "Ba3Zr2MoO9", "space_group": "C2/m", "property": "relaxed structure and formation energy", "method": {"name": "r²SCAN+U (U = 2.7 eV on Mo)", "program": "our DFT code", "known_error": "On oxides and halides with a U in our tests, it missed measured formation enthalpies by 0.03 eV per atom and volumes by 1% on average. Its competing phases and elements may have used any of our builds. Put on one zero, their energies agreed within 0.13 meV per atom in nine of ten, but about one magnetic run in fifty ended in another state."}, "notes": ["A learned potential took the relaxation's first steps, and DFT finished it. No distortion of lower symmetry was looked for, except any that an order of spins or orbitals brings, so the crystal may be unstable against one.", "The hull is built from a list of measured and predicted phases of these elements, in the same method. Most of those were relaxed by a learned potential and then loosely by DFT, which in a few left the potential's cell as it was.", "The energies of the metals with a U, and of O₂, F₂ and Cl₂, each have a shift that is fitted to measured formation enthalpies.", "A label such as Ba1 counts that element's sites, in the structure's order.", "Our list of phases has no other structure of this formula, so none was compared.", "In r²SCAN+U, our DFT code puts Mo₂O₃, of which our lists have no measured sample, 0.2 eV per Mo below a mixture of Mo and MoO₂, with the metal at its fitted energy. VASP, whose U acts on other orbitals, puts it 0.1 eV above. So the energy of a reaction in which trivalent Mo changes its valence is unsure by a few tenths of an eV per Mo, which can bear on the energy above the hull. The U also works against Mo–Mo bonds, and removes the pairs of MoO₂'s measured structure.", "Its gap is called direct or indirect in the zone of the magnetic cell, which is twice as large as the crystal's primitive cell and folds its bands.", "The gap in r²SCAN+U may be too narrow, but a U on Mo or W can also open a gap in a crystal that is really a metal.", "r²SCAN+U can choose the wrong magnetic order, or give one to a crystal that really has none.", "With a U, an order of the d orbitals can distort a crystal far more than it really does."], "caution": "Some of these results are doubtful; see the notes after them.", "values": {"formation_energy_eV_per_atom": -3.336, "energy_above_hull_meV_per_atom": 1, "band_gap_eV": 1.03, "gap_is_direct": true, "least_direct_gap_eV": 1.03, "density_g_per_cm3": 6.39, "volume_Å3_per_atom": 14.46, "magnetic_order": "antiferromagnetic", "kind_of_order_is_decided_in_this_method": true, "net_moment_μB_per_formula_unit": 0.0, "dimensions_of_bonding": 3, "is_polar": false, "nearest_neighbours_Å": {"Mo–O": 2.02, "Zr–O": 2.07, "Ba–O": 2.89}, "neighbours": {"Ba1 and Ba2": "12 O at 2.89 to 2.97 Å [BaO₁₂ cuboctahedron]", "Zr": "6 O (1 at 2.07, 2 at 2.08 and 3 at 2.12 Å) [ZrO₆ octahedron]", "Mo": "6 O (4 at 2.02 and 2 at 2.11 Å) [MoO₆ octahedron]", "O1 and O2": "2 Zr at 2.08 to 2.12 Å (180° apart) and 4 Ba at 2.93 to 2.96 Å", "O3 and O4": "1 Zr at 2.07 to 2.12 Å, 1 Mo at 2.02 to 2.11 Å (Zr–O–Mo 179°) and 4 Ba at 2.89 to 2.97 Å"}, "shortest_distances_of_other_pairs_Å": {"Ba–Zr": 3.57, "Ba–Mo": 3.6}, "lowest_mixture_of_other_formulas": [{"formula": "BaZrO3", "space_group": "Pm-3m", "share_of_atoms": 0.667, "formation_energy_eV_per_atom": -3.685, "structure_is_from": "the Materials Project"}, {"formula": "BaMoO3", "space_group": "P4/mmm", "share_of_atoms": 0.333, "formation_energy_eV_per_atom": -2.641, "structure_is_by_analogy": true}], "energy_above_that_mixture_meV_per_atom": 1}, "structure": {"cell": {"a": 10.247, "b": 5.866, "c": 7.218, "beta": 90.68}, "sites": [["Ba", "2a", 0, 0, 0], ["Ba", "4i", 0.3328, 0, 0.6645], ["Zr", "4i", 0.3329, 0, 0.1695], ["Mo", "2c", 0, 0, 0.5], ["O", "2b", 0, 0.5, 0], ["O", "4e", 0.25, 0.25, 0], ["O", "4i", 0.169, 0, 0.3353], ["O", "8j", 0.0794, 0.2444, 0.6632]], "relaxed_in": "r²SCAN+U (U = 2.7 eV on Mo)", "before_relaxation": {"source": "a calculated one from the Alexandria database", "space_group": "P-3m1", "cell": {"a": 5.951, "c": 7.348}, "sites": [["Ba", "1a", 0, 0, 0], ["Ba", "2d", "1/3", "2/3", 0.3346], ["Zr", "2d", "1/3", "2/3", 0.8311], ["Mo", "1b", 0, 0, 0.5], ["O", "3e", 0.5, 0, 0], ["O", "6i", 0.1638, 0.8362, 0.6658]]}}, "notes_on_the_results": {"notes": ["The crystal's relaxation began in space group P-3m1 with 15 atoms in the primitive cell, and didn't keep that symmetry.", "Through its 12 O, Ba1 shares faces with 6 Ba, 6 Zr and 2 Mo, and corners with 12 Ba. Through its 12 O, Ba2 shares faces with 6 Ba, 5 Zr and 3 Mo, and corners with 12 Ba. Through its 6 O, Zr shares faces with 8 Ba, and corners with 3 Zr (Zr–O–Zr 180°) and 3 Mo. Through its 6 O, Mo shares faces with 8 Ba, and corners with 6 Zr.", "The formation energy is relative to bcc Ba, ω-Zr (not its usual form), Mo's fitted energy and O₂'s fitted energy.", "Occupations of the d shells' natural orbitals, out of 1 for each spin, with U = 2.7 eV on Mo: Mo, majority 0.97 × 2, 0.37, 0.33, 0.28 and minority 0.33, 0.31, 0.22, 0.18 × 2.", "The electrons with a U may settle in several states, and this is the lowest that a search found in this cell. The orbitals with a U have less symmetry than the starting structure, and the atoms were free to follow."]}, "run_times": {"relaxation_and_ground_state": ["The learned potential PET-MAD, first guess at the structure, which DFT may not use (15 atoms): 12 s on 4 vCPUs (AMD EPYC).", "Our DFT code, r²SCAN+U single point (15 atoms, 4×4×4 k-mesh, spin-polarised): 17 s on 4 vCPUs (AMD EPYC).", "Our DFT code, r²SCAN+U search for the lowest filling of the orbitals, 3 runs (spin-polarised, light settings): from 19 s (30 atoms, 9 k-points) to 94 s (15 atoms, 18 k-points) on 4 vCPUs (AMD EPYC), summing to 3.2 min.", "Our DFT code, r²SCAN+U single point, 10 runs: from 14 s (15 atoms, 90 k-points, light settings) to 27 s (15 atoms, 4×4×4 k-mesh, spin-polarised) on 4 vCPUs (AMD EPYC), summing to 3.5 min.", "Our DFT code, r²SCAN+U single point, 12 runs (spin-polarised): from 7 s (15 atoms, 90 k-points, light settings) to 41 s (30 atoms, 72 k-points, light settings) on 16 vCPUs (AMD EPYC), summing to 3.4 min.", "Our DFT code, r²SCAN+U relaxation, 4 runs (15 atoms, spin-polarised): from 17 s (180 k-points, 2 steps) to 42 s (100 k-points, 11 steps) on 16 vCPUs (AMD EPYC), summing to 1.7 min.", "Our DFT code, r²SCAN+U single point with band energies, 2 runs (30 atoms, 108 k-points, spin-polarised): 39 s (bands at 21 k-points) and 69 s (bands at 74 k-points) on 16 vCPUs (AMD EPYC).", "Together these used 2.3 vCPU-hours."]}}